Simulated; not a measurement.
{"formula": "Rb2TlPuO6", "space_group": "I4/mmm", "property": "relaxed structure and formation energy", "method": {"name": "r²SCAN", "program": "dft", "known_error": "On compounds of Pa to Cm in our tests, with or without rVV10, it missed over 50 measured formation enthalpies by 0.07 to 0.08 eV per atom and 147 volumes by 2.2% on average."}, "notes": ["A learned potential took the relaxation's first steps, and DFT finished it. No distortion of lower symmetry was looked for, except any that an order of spins or orbitals brings, so the crystal may be unstable against one.", "The values with spin–orbit coupling rest on a further run, with no atom moved and the spins started along c. All the others leave it out. With Pa to Cm we haven't tested the coupling's effect on the formation energy against measurement, and it can differ much between functionals and between programs.", "The hull is built from a list of measured and predicted phases of these elements, in the same method. Most of those were relaxed by a learned potential and then loosely by DFT, which in a few left the potential's cell as it was.", "In our tests the cohesive energies of Th to Cm missed by up to 1 eV per atom.", "Without spin–orbit coupling, which lowers free atoms of Tl, Pb, Bi and Po, the cohesive energy is too high.", "The density takes Pu's mass number as 244.", "A label such as O1 counts that element's sites, in the structure's order.", "The formation energy is relative to bcc Rb, hcp Tl, distorted δ-Pu (not its usual form, antiferromagnetic in r²SCAN, unlike the real metal) and O₂ molecules.", "Our list of phases has no other structure of this formula, so none was compared.", "A partly filled 5f shell has several states in r²SCAN, and a calculation can end in one that is up to 0.1 eV per atom above the lowest, with another gap and another ranking of the magnetic orders.", "The moments on plutonium are the spins alone, without the orbital moment, which opposes the spin and is usually as large or larger. The real moments on plutonium, and their order, may be quite different, or they may vanish.", "Plutonium has no stable isotope, so this crystal is radioactive.", "Its gap is called direct or indirect in the zone of the magnetic cell, which is twice as large as the crystal's primitive cell and folds its bands. r²SCAN puts the filled 5f levels of plutonium too high and the empty ones too low, so the real gap may be much wider than r²SCAN's, as it was by 1.5 to 2 eV in our tests of three dioxides.", "With spin–orbit coupling a gap in r²SCAN is usually too narrow, so it needn't be nearer the real one than the gap without.", "r²SCAN can choose the wrong magnetic order, or give one to a crystal that really has none."], "structure": {"cell": {"a": 6.263, "c": 8.439}, "sites": [["Rb", "4d", 0, 0.5, 0.25], ["Tl", "2a", 0, 0, 0], ["Pu", "2b", 0, 0, 0.5], ["O", "4e", 0, 0, 0.2371], ["O", "8h", 0.285, 0.285, 0]], "relaxed_in": "r²SCAN", "before_relaxation": {"source": "a calculated one from the Alexandria database", "space_group": "I4/mmm", "cell": {"a": 6.364, "c": 8.5}, "sites": [["Rb", "4d", 0, 0.5, 0.25], ["Tl", "2a", 0, 0, 0], ["Pu", "2b", 0, 0, 0.5], ["O", "4e", 0, 0, 0.2397], ["O", "8h", 0.2848, 0.2848, 0]]}}, "values": {"formation_energy_eV_per_atom": -1.919, "energy_above_hull_meV_per_atom": 1, "cohesive_energy_eV_per_atom": 4.3, "band_gap_eV": 1.62, "gap_is_direct": true, "least_direct_gap_eV": 1.62, "density_g_per_cm3": 7.18, "volume_Å3_per_atom": 16.55, "magnetic_order": "antiferromagnetic", "kind_of_order_is_decided_in_this_method": true, "net_moment_μB_per_formula_unit": 0.0, "formation_energy_with_spin_orbit_eV_per_atom": -1.963, "band_gap_with_spin_orbit_eV": 1.2, "dimensions_of_bonding": 3, "is_polar": false, "nearest_neighbours_Å": {"Pu–O": 1.9, "Tl–O": 2.0, "Rb–O": 3.07}, "neighbours": {"Rb": "12 O (8 at 3.07 and 4 at 3.13 Å) [RbO₁₂ cuboctahedron]", "Tl": "6 O (2 at 2.00 and 4 at 2.52 Å, the nearest two 180° apart)", "Pu": "6 O (4 at 1.90 and 2 at 2.22 Å) [PuO₆ octahedron, uneven bonds]", "O1": "1 Tl at 2.00 Å, 1 Pu at 2.22 Å and 4 Rb at 3.13 Å", "O2": "1 Pu at 1.90 Å, 1 Tl at 2.52 Å and 4 Rb at 3.07 Å"}, "shortest_distances_of_other_pairs_Å": {"Rb–Tl": 3.78, "Rb–Pu": 3.78}, "lowest_mixture_of_other_formulas": [{"formula": "Rb2PuO4", "space_group": "I4/mmm", "share_of_atoms": 0.7, "formation_energy_eV_per_atom": -2.46, "structure_is_from": "the Materials Project"}, {"formula": "Tl2O3", "space_group": "Ia-3", "share_of_atoms": 0.25, "formation_energy_eV_per_atom": -0.783, "structure_is_from": "the Materials Project"}, {"formula": "O2", "space_group": "C2/m", "share_of_atoms": 0.05, "formation_energy_eV_per_atom": -0.028, "structure_is_from": "the Materials Project"}], "energy_above_that_mixture_meV_per_atom": 1}, "notes_on_the_results": {"notes": ["Through its 6 O, Tl shares corners with 6 Pu. Through its 6 O, Pu shares corners with 6 Tl. That count leaves out Rb."]}, "run_times": {"relaxation_and_ground_state": ["The learned potential PET-OMat, first guess at the structure, which DFT may not use (10 atoms): 6 s on 4 vCPUs (AMD EPYC).", "r²SCAN single point, 8 runs: from 6 s (10 atoms, 75 k-points, light settings) to 47 s (20 atoms, 32 k-points, spin-polarised, light settings) on 4 vCPUs (Intel Xeon), summing to 3.6 min.", "r²SCAN single point, 5 runs (spin-polarised): from 8 s (10 atoms, 75 k-points) to 22 s (20 atoms, 32 k-points, light settings) on 16 vCPUs (Intel Xeon), summing to 84 s.", "r²SCAN relaxation (10 atoms, 75 k-points, spin-polarised, 8 steps): 84 s on 4 vCPUs (Intel Xeon).", "r²SCAN single point with band energies, 3 runs (20 atoms, 108 k-points, spin-polarised): from 15 s (bands at 20 k-points) to 36 s (bands at 42 k-points) on 16 vCPUs (Intel Xeon), summing to 68 s.", "r²SCAN single point with band energies (20 atoms, 36 k-points, bands at 9 k-points, spin-polarised): 24 s on 4 vCPUs (Intel Xeon).", "r²SCAN+SOC single point with band energies, 2 runs (20 atoms, 36 k-points): 1.7 min (bands at 9 k-points) and 6.7 min (with a search for the band edges over many further k-points) on 16 vCPUs (Intel Xeon).", "Together these used 3.3 vCPU-hours."]}}